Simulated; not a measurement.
{"formula": "Sr2ZnTeS5", "space_group": "Cmc2_1", "property": "relaxed structure and formation energy", "method": {"name": "r²SCAN", "program": "dft", "known_error": "On compounds other than oxides and halides in our tests, it missed measured formation enthalpies by 0.06 eV per atom and volumes by 1.6% on average. Its competing phases and elements may have used one too. Put on one zero, their energies agreed within 0.13 meV per atom in nine of ten, but about one magnetic run in fifty ended in another state."}, "notes": ["A learned potential took the relaxation's first steps, and DFT finished it. No distortion of lower symmetry was looked for, except any that an order of spins or orbitals brings, so the crystal may be unstable against one.", "The values with spin–orbit coupling rest on a further run, with no atom moved. All the others leave it out.", "The hull is built from a list of measured and predicted phases of these elements, in the same method. Most of those were relaxed by a learned potential and then loosely by DFT, which in a few left the potential's cell as it was.", "A label such as Sr1 counts that element's sites, in the structure's order.", "Our list of phases has no other structure of this formula, so none was compared."], "caution": "Some of these results are doubtful; see the notes after them.", "values": {"formation_energy_eV_per_atom": -1.273, "energy_above_hull_meV_per_atom": 52, "cohesive_energy_eV_per_atom": 3.73, "band_gap_eV": 0.75, "gap_is_direct": false, "least_direct_gap_eV": 1.02, "density_g_per_cm3": 4.08, "volume_Å3_per_atom": 23.93, "magnetic_order": "none", "formation_energy_with_spin_orbit_eV_per_atom": -1.268, "band_gap_with_spin_orbit_eV": 0.69, "least_direct_gap_with_spin_orbit_eV": 0.97, "dimensions_of_bonding": 3, "is_polar": true, "nearest_neighbours_Å": {"Zn–S": 2.27, "Te–S": 2.48, "Sr–S": 2.93}, "neighbours": {"Sr1": "8 S (6 at 2.93 to 3.10 and 2 at 3.69 Å)", "Sr2": "8 S at 2.95 to 3.39 Å", "Zn": "4 S (1 at 2.27, 2 at 2.34 and 1 at 2.61 Å) [ZnS₄, with angles of 97, 101, 116 and 118°]", "Te": "6 S at 2.48 to 2.87 Å [TeS₆ octahedron, uneven bonds, angles 85 to 96°]", "S1": "2 Zn at 2.34 Å (116° apart), 1 Te at 2.87 Å and 2 Sr at 3.10 and 3.39 Å", "S2": "2 Te at 2.73 Å (94° apart) and 3 Sr (1 at 3.05 and 2 at 3.17 Å)", "S3": "1 Zn at 2.61 Å, 2 Te at 2.69 Å and 3 Sr (1 at 3.24 and 2 at 3.69 Å)", "S4": "1 Te at 2.48 Å and 4 Sr (2 at 3.07 and 2 at 3.12 Å)", "S5": "1 Zn at 2.27 Å and 4 Sr (2 at 2.93 and 2 at 2.95 Å)"}, "shortest_distances_of_other_pairs_Å": {"Sr–Sr": 3.98, "Zn–Zn": 3.98, "Sr–Zn": 3.98}, "lowest_mixture_of_other_formulas": [{"formula": "SrTeS3", "space_group": "P2_12_12_1", "share_of_atoms": 0.556, "formation_energy_eV_per_atom": -1.006, "structure_is_by_analogy": true}, {"formula": "SrS", "space_group": "Fm-3m", "share_of_atoms": 0.222, "formation_energy_eV_per_atom": -2.464, "structure_is_from": "the Materials Project"}, {"formula": "ZnS", "space_group": "F-43m", "share_of_atoms": 0.222, "formation_energy_eV_per_atom": -0.982, "structure_is_from": "the Materials Project"}], "energy_above_that_mixture_meV_per_atom": 52}, "structure": {"cell": {"a": 3.979, "b": 17.471, "c": 12.392}, "sites": [["Sr", "4a", 0, 0.097, 0], ["Sr", "4a", 0, 0.1228, 0.3706], ["Zn", "4a", 0, 0.4418, 0.227], ["Te", "4a", 0, 0.2192, 0.6524], ["S", "4a", 0, 0.056, 0.6275], ["S", "4a", 0, 0.2717, 1.0027], ["S", "4a", 0, 0.3004, 0.2953], ["S", "4a", 0, 0.3601, 0.6782], ["S", "4a", 0, 0.499, 0.3913]], "relaxed_in": "r²SCAN", "before_relaxation": {"source": "a calculated one from the Alexandria database", "space_group": "Cmc2_1", "cell": {"a": 3.998, "b": 17.545, "c": 12.537}, "sites": [["Sr", "4a", 0, 0.0943, 0], ["Sr", "4a", 0, 0.1228, 0.364], ["Zn", "4a", 0, 0.4385, 0.2234], ["Te", "4a", 0, 0.2209, 0.6437], ["S", "4a", 0, 0.0594, 0.6218], ["S", "4a", 0, 0.2689, 0.9938], ["S", "4a", 0, 0.298, 0.2846], ["S", "4a", 0, 0.3628, 0.6738], ["S", "4a", 0, 0.4981, 0.3863]]}}, "notes_on_the_results": {"notes": ["Through its 8 S, Sr1 shares faces with 3 Sr, edges with 3 Sr, 2 Zn and 3 Te, and corners with 4 Sr, 2 Zn and 3 Te. Through its 8 S, Sr2 shares faces with 3 Sr and 1 Te, edges with 3 Sr and 2 Te, and corners with 4 Sr, 5 Zn and 2 Te. Through its 4 S, Zn shares edges with 2 Sr and 2 Te, and corners with 7 Sr and 2 Zn (Zn–S–Zn 116°). Through its 6 S, Te shares a face with 1 Sr, edges with 5 Sr, 2 Zn and 2 Te, and corners with 5 Sr.", "The formation energy is relative to fcc Sr (ferromagnetic in r²SCAN, unlike the real metal; the moments lower that metal by about 8 meV per Sr atom), hcp Zn, trigonal Te and orthorhombic S₈.", "No moments survive from a start with parallel spins.", "The band gap is indirect, from a point near k = (0.28, 1, 0) to the zone-boundary point k = (0, 1, 0). The least direct gap lies at Γ. Here k is in the reciprocal axes of the conventional cell.", "Without spin–orbit coupling, a narrow gap in r²SCAN of a compound of Sb, Te, Hg or Tl can be too wide as well as too narrow."]}, "run_times": {"relaxation_and_ground_state": ["The learned potential PET-MAD, first guess at the structure, which DFT may not use (18 atoms): 12 s on 4 vCPUs (Intel Xeon).", "r²SCAN single point, 3 runs (18 atoms): from 26 s (40 k-points) to 45 s (120 k-points) on 4 vCPUs (AMD EPYC), summing to 1.7 min.", "r²SCAN single point (18 atoms, 160 k-points): 16 s on 16 vCPUs (AMD EPYC).", "r²SCAN relaxation (18 atoms, 81 k-points, 7 steps): 22 s on 16 vCPUs (AMD EPYC).", "r²SCAN single point with band energies, 3 runs (18 atoms, 81 k-points): from 12 s (bands at 11 k-points) to 34 s (bands at 87 k-points) on 16 vCPUs (AMD EPYC), summing to 62 s.", "r²SCAN+SOC single point with band energies (18 atoms, 40 k-points, bands at 10 k-points): 48 s on 16 vCPUs (AMD EPYC).", "Together these used 47 vCPU-minutes."]}}